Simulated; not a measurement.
{"material": "GaP₀.₆₂₅Sb₀.₃₇₅/Ge₀.₉₆₈₇₅Sn₀.₀₃₁₂₅ on Ge(110)", "family": "junctions between semiconductors of different families", "design": {"substrate": "Ge", "face": "110", "first": "GaP0.625Sb0.375", "second": "Ge0.96875Sn0.03125"}, "junction": "GaP₀.₆₂₅Sb₀.₃₇₅/Ge₀.₉₆₈₇₅Sn₀.₀₃₁₂₅ on Ge(110)", "substrate": "Ge", "face": "110", "method": "VASP 6.6.1. Each layer is strained to the substrate's lattice and relaxed in r²SCAN+rVV10. Its band edges are HSE06's, plus the shift that spin–orbit coupling gives the valence edge in r²SCAN. A superlattice of the two, relaxed in r²SCAN, lines them up. An alloy's conduction edge is the centre of its lowest unfolded valley. In both layers, high levels have a lower weight in that centre, which falls to nothing between 1.2 and 1.6 eV above the mean energy of the lower half of the valley's weight. In both layers, the small cell gives only each valley's mean over its equivalent points, which is split as the same strain splits it in the parent crystals, by their HSE06 runs. A parent with no gap, or with no run under this sign of strain, takes a similar crystal's splitting. In group IV, X keeps the small cell's own splitting. An alloy's valence edge comes from the centre of its cell's three top levels, split again by the standard three-band formula, with its parents' calculated splitting under this strain and the cell's own strength of spin–orbit coupling.", "check_against_measurements": {"summary": "Against 14 measured junctions between families, the barrier for holes missed by 0.38 eV on average and by up to 0.75. Ten have germanium or its tin alloy as one side, six of them from one laboratory, and all ten steps came out too large in size. Only two join a III–V to a II–VI, and both came out about 0.2 eV too small. The other two, with silicon and copper chloride, came out 0.6 eV too small, and silicon-rich layers were left out of these rules after that was seen. Ten were measured on (001), where the offset depends on the interface's make-up, and all were calculated on (110). Barriers for electrons missed by 0.34 on average, their changes were no better than predicting none, and the gaps weren't scored.", "properties": {"barrier for holes": {"bar": "missed, with values 0.38 eV off on average against a bar of 0.34, though its error in a change is 0.17 where predicting no change has 0.49", "least_change_taken_as_resolved": "0.65 eV"}}, "failed": {"barrier for electrons": "an error in a change of 0.34 eV, against a bar of 0.17 and 0.33 for predicting no change"}}, "limits": "The atoms are at rest and the interfaces abrupt. Each layer is taken as coherent and uniform, whether or not it could be grown so. This method's gaps are mostly too small, by up to about 0.3 eV in cubic III–V compounds, 0.5 in cubic II–VI ones and 0.9 in ZnO, so it can close a narrow gap that is really open. Real interfaces between families mix and dope each other, which is left out. Against the centre of the top levels in cells of 256 atoms, in r²SCAN without spin–orbit coupling, an alloy's valence edge was mostly within 0.04 eV, but up to 0.12 too low in alloys of very unlike anions, whose highest, partly localised level lay up to 0.18 above it. The small cell also mixes the valleys, so the conduction edge can lie 0.3 eV or more above the cell's lowest level, and is then uncertain by about 0.1. The check against measurements was made without the lower weight of high levels or the parents' splitting of the valleys, so it doesn't test those steps.", "definition": "A barrier is the step in energy that a carrier meets in passing from the first layer into the second, as the mean of the superlattice's two interfaces. For electrons it is the second layer's conduction edge less the first's, and for holes the first layer's valence edge less the second's.", "barriers_eV": {"HSE06": {"electrons": -0.39, "holes": -0.418}, "HSE06 with spin–orbit coupling": {"electrons": -0.39, "holes": -0.389}}, "alignment_as_calculated": "of type I, with both carriers in the second layer, though its smaller barrier is near enough to zero for the method's error to change the type", "first_layer": {"material": "GaP0.625Sb0.375", "cell": "one special quasirandom structure of 32 atoms", "unstrained_a_by_Vegards_law_A": 5.688, "mean_strain_in_plane_percent": -0.67, "strain_along_growth_axis_percent": 0.3, "mean_tensile_stress_in_plane_GPa": -1.0, "mean_bond_lengths_A": {"Ga–P": 2.384, "Ga–Sb": 2.583}, "band_gap_eV": {"HSE06": 1.488, "HSE06 with spin–orbit coupling": 1.361}, "HSE06_valleys_above_conduction_edge_eV": {"L": [0.12, 0.12, 0.0, 0.0], "Δ": [0.08, 0.08, 0.02], "X": [0.14, 0.14, 0.07], "Γ": [0.1]}, "splitting_of_top_two_valence_bands_from_its_parents_under_this_strain_eV": 0.052, "small_cells_own_highest_level_above_the_valence_edge_eV": 0.085, "structure_before_relaxing": {"cell_A": [[7.99, 0.0, 0.0], [0.0, 11.3, 0.0], [0.0, 0.0, 8.076]], "symbols": ["Ga", "P", "Ga", "P", "Ga", "P", "Ga", "P", "Ga", "P", "Ga", "P", "Ga", "P", "Ga", "Sb", "Ga", "P", "Ga", "P", "Ga", "P", "Ga", "Sb", "Ga", "Sb", "Ga", "Sb", "Ga", "Sb", "Ga", "Sb"], "positions_A": [[0.0, 0.0, 1.01], [0.0, 1.412, 3.029], [1.998, 2.825, 3.029], [1.998, 4.238, 1.01], [0.0, 0.0, 5.048], [0.0, 1.412, 7.067], [1.998, 2.825, 7.067], [1.998, 4.238, 5.048], [0.0, 5.65, 1.01], [0.0, 7.062, 3.029], [1.998, 8.475, 3.029], [1.998, 9.888, 1.01], [0.0, 5.65, 5.048], [0.0, 7.062, 7.067], [1.998, 8.475, 7.067], [1.998, 9.888, 5.048], [3.995, 0.0, 1.01], [3.995, 1.412, 3.029], [5.993, 2.825, 3.029], [5.993, 4.238, 1.01], [3.995, 0.0, 5.048], [3.995, 1.412, 7.067], [5.993, 2.825, 7.067], [5.993, 4.238, 5.048], [3.995, 5.65, 1.01], [3.995, 7.062, 3.029], [5.993, 8.475, 3.029], [5.993, 9.888, 1.01], [3.995, 5.65, 5.048], [3.995, 7.062, 7.067], [5.993, 8.475, 7.067], [5.993, 9.888, 5.048]]}, "structure_after_relaxing": {"cell_A": [[7.99, 0.0, 0.0], [0.0, 11.3, 0.0], [0.0, 0.0, 8.068]], "symbols": ["Ga", "P", "Ga", "P", "Ga", "P", "Ga", "P", "Ga", "P", "Ga", "P", "Ga", "P", "Ga", "Sb", "Ga", "P", "Ga", "P", "Ga", "P", "Ga", "Sb", "Ga", "Sb", "Ga", "Sb", "Ga", "Sb", "Ga", "Sb"], "positions_A": [[0.119, 0.152, 1.008], [0.032, 1.489, 2.979], [1.969, 2.855, 3.012], [1.966, 4.156, 1.008], [0.006, 0.306, 5.042], [0.032, 1.489, 7.106], [1.969, 2.855, 7.073], [1.927, 4.146, 5.042], [0.027, 5.576, 1.009], [0.078, 6.981, 2.98], [1.87, 8.525, 2.862], [1.933, 9.976, 1.008], [0.15, 5.718, 5.043], [0.077, 6.981, 7.105], [1.87, 8.525, 7.222], [1.954, 9.951, 5.042], [3.839, 0.088, 1.009], [3.95, 1.484, 2.98], [6.005, 2.735, 2.881], [6.045, 4.156, 1.008], [3.989, 0.234, 5.043], [3.95, 1.484, 7.105], [6.005, 2.735, 7.204], [6.017, 4.184, 5.042], [4.004, 5.348, 1.008], [3.959, 6.995, 2.974], [6.16, 8.345, 3.025], [6.018, 9.938, 1.009], [3.803, 5.503, 5.042], [3.959, 6.995, 7.111], [6.16, 8.345, 7.06], [6.041, 9.951, 5.043]]}}, "second_layer": {"material": "Ge0.96875Sn0.03125", "cell": "one special quasirandom structure of 32 atoms", "unstrained_a_by_Vegards_law_A": 5.678, "mean_strain_in_plane_percent": -0.49, "strain_along_growth_axis_percent": 0.32, "mean_tensile_stress_in_plane_GPa": -0.9, "mean_bond_lengths_A": {"Ge–Ge": 2.446, "Ge–Sn": 2.568}, "band_gap_eV": {"HSE06": 0.68, "HSE06 with spin–orbit coupling": 0.582}, "HSE06_valleys_above_conduction_edge_eV": {"L": [0.09, 0.09, 0.0, 0.0], "Γ": [0.05], "Δ": [0.32, 0.32, 0.27], "X": [0.48, 0.48, 0.39]}, "splitting_of_top_two_valence_bands_from_its_parents_under_this_strain_eV": 0.041, "small_cells_own_highest_level_above_the_valence_edge_eV": -0.001, "structure_before_relaxing": {"cell_A": [[7.99, 0.0, 0.0], [0.0, 11.3, 0.0], [0.0, 0.0, 8.054]], "symbols": ["Ge", "Ge", "Ge", "Ge", "Ge", "Ge", "Ge", "Ge", "Ge", "Ge", "Ge", "Ge", "Ge", "Ge", "Ge", "Ge", "Ge", "Ge", "Ge", "Ge", "Ge", "Ge", "Ge", "Ge", "Ge", "Ge", "Ge", "Ge", "Ge", "Sn", "Ge", "Ge"], "positions_A": [[0.0, 0.0, 1.007], [0.0, 1.412, 3.02], [1.998, 2.825, 3.02], [1.998, 4.238, 1.007], [0.0, 0.0, 5.034], [0.0, 1.412, 7.047], [1.998, 2.825, 7.047], [1.998, 4.238, 5.034], [0.0, 5.65, 1.007], [0.0, 7.062, 3.02], [1.998, 8.475, 3.02], [1.998, 9.888, 1.007], [0.0, 5.65, 5.034], [0.0, 7.062, 7.047], [1.998, 8.475, 7.047], [1.998, 9.888, 5.034], [3.995, 0.0, 1.007], [3.995, 1.412, 3.02], [5.993, 2.825, 3.02], [5.993, 4.238, 1.007], [3.995, 0.0, 5.034], [3.995, 1.412, 7.047], [5.993, 2.825, 7.047], [5.993, 4.238, 5.034], [3.995, 5.65, 1.007], [3.995, 7.062, 3.02], [5.993, 8.475, 3.02], [5.993, 9.888, 1.007], [3.995, 5.65, 5.034], [3.995, 7.062, 7.047], [5.993, 8.475, 7.047], [5.993, 9.888, 5.034]]}, "structure_after_relaxing": {"cell_A": [[7.99, 0.0, 0.0], [0.0, 11.3, 0.0], [0.0, 0.0, 8.055]], "symbols": ["Ge", "Ge", "Ge", "Ge", "Ge", "Ge", "Ge", "Ge", "Ge", "Ge", "Ge", "Ge", "Ge", "Ge", "Ge", "Ge", "Ge", "Ge", "Ge", "Ge", "Ge", "Ge", "Ge", "Ge", "Ge", "Ge", "Ge", "Ge", "Ge", "Sn", "Ge", "Ge"], "positions_A": [[0.0, 0.027, 1.023], [-0.0, 1.409, 3.021], [1.981, 2.804, 3.021], [1.981, 4.211, 1.023], [-0.0, 0.027, 5.018], [0.0, 1.411, 7.048], [1.998, 2.827, 7.048], [1.981, 4.211, 5.018], [-0.0, 5.656, 1.007], [0.0, 7.059, 3.021], [1.996, 8.475, 3.021], [1.982, 9.908, 1.022], [-0.0, 5.656, 5.034], [-0.0, 7.069, 7.048], [1.914, 8.555, 7.048], [1.982, 9.908, 5.019], [3.995, 0.004, 1.007], [3.995, 1.409, 3.021], [6.01, 2.804, 3.021], [6.009, 4.211, 1.023], [3.995, 0.004, 5.034], [3.995, 1.41, 7.048], [5.993, 2.827, 7.048], [6.009, 4.211, 5.018], [3.995, 5.575, 1.093], [3.995, 7.052, 3.021], [5.994, 8.475, 3.021], [6.009, 9.908, 1.022], [3.995, 5.575, 4.948], [3.995, 7.057, 7.048], [6.077, 8.555, 7.048], [6.009, 9.908, 5.019]]}}, "superlattice_before_relaxing": {"cell_A": [[7.99, 0.0, 0.0], [0.0, 11.3, 0.0], [0.0, 0.0, 32.247]], "symbols": ["Ga", "P", "Ga", "P", "Ga", "P", "Ga", "P", "Ga", "P", "Ga", "P", "Ga", "P", "Ga", "Sb", "Ga", "P", "Ga", "P", "Ga", "P", "Ga", "Sb", "Ga", "Sb", "Ga", "Sb", "Ga", "Sb", "Ga", "Sb", "Ga", "P", "Ga", "P", "Ga", "P", "Ga", "P", "Ga", "P", "Ga", "P", "Ga", "P", "Ga", "Sb", "Ga", "P", "Ga", "P", "Ga", "P", "Ga", "Sb", "Ga", "Sb", "Ga", "Sb", "Ga", "Sb", "Ga", "Sb", "Ge", "Ge", "Ge", "Ge", "Ge", "Ge", "Ge", "Ge", "Ge", "Ge", "Ge", "Ge", "Ge", "Ge", "Ge", "Ge", "Ge", "Ge", "Ge", "Ge", "Ge", "Ge", "Ge", "Ge", "Ge", "Ge", "Ge", "Ge", "Ge", "Sn", "Ge", "Ge", "Ge", "Ge", "Ge", "Ge", "Ge", "Ge", "Ge", "Ge", "Ge", "Ge", "Ge", "Ge", "Ge", "Ge", "Ge", "Ge", "Ge", "Ge", "Ge", "Ge", "Ge", "Ge", "Ge", "Ge", "Ge", "Ge", "Ge", "Ge", "Ge", "Sn", "Ge", "Ge"], "positions_A": [[0.119, 0.152, 1.008], [0.032, 1.489, 2.979], [1.969, 2.855, 3.012], [1.966, 4.156, 1.008], [0.006, 0.306, 5.042], [0.032, 1.489, 7.106], [1.969, 2.855, 7.073], [1.927, 4.146, 5.042], [0.027, 5.576, 1.009], [0.078, 6.981, 2.98], [1.87, 8.525, 2.862], [1.933, 9.976, 1.008], [0.15, 5.718, 5.043], [0.077, 6.981, 7.105], [1.87, 8.525, 7.222], [1.954, 9.951, 5.042], [3.839, 0.088, 1.009], [3.95, 1.484, 2.98], [6.005, 2.735, 2.881], [6.045, 4.156, 1.008], [3.989, 0.234, 5.043], [3.95, 1.484, 7.105], [6.005, 2.735, 7.204], [6.017, 4.184, 5.042], [4.004, 5.348, 1.008], [3.959, 6.995, 2.974], [6.16, 8.345, 3.025], [6.018, 9.938, 1.009], [3.803, 5.503, 5.042], [3.959, 6.995, 7.111], [6.16, 8.345, 7.06], [6.041, 9.951, 5.043], [0.119, 0.152, 9.076], [0.032, 1.489, 11.047], [1.969, 2.855, 11.08], [1.966, 4.156, 9.076], [0.006, 0.306, 13.11], [0.032, 1.489, 15.174], [1.969, 2.855, 15.141], [1.927, 4.146, 13.11], [0.027, 5.576, 9.076], [0.078, 6.981, 11.048], [1.87, 8.525, 10.93], [1.933, 9.976, 9.076], [0.15, 5.718, 13.11], [0.077, 6.981, 15.173], [1.87, 8.525, 15.29], [1.954, 9.951, 13.11], [3.839, 0.088, 9.076], [3.95, 1.484, 11.048], [6.005, 2.735, 10.949], [6.045, 4.156, 9.076], [3.989, 0.234, 13.11], [3.95, 1.484, 15.173], [6.005, 2.735, 15.272], [6.017, 4.184, 13.11], [4.004, 5.348, 9.076], [3.959, 6.995, 11.042], [6.16, 8.345, 11.093], [6.018, 9.938, 9.077], [3.803, 5.503, 13.11], [3.959, 6.995, 15.179], [6.16, 8.345, 15.128], [6.041, 9.951, 13.111], [0.0, 0.027, 17.159], [0.0, 1.409, 19.157], [1.981, 2.804, 19.157], [1.981, 4.211, 17.159], [0.0, 0.027, 21.154], [0.0, 1.411, 23.184], [1.998, 2.827, 23.184], [1.981, 4.211, 21.154], [0.0, 5.656, 17.143], [0.0, 7.059, 19.157], [1.996, 8.475, 19.157], [1.982, 9.908, 17.158], [0.0, 5.656, 21.17], [0.0, 7.069, 23.184], [1.914, 8.555, 23.184], [1.982, 9.908, 21.155], [3.995, 0.004, 17.143], [3.995, 1.409, 19.157], [6.01, 2.804, 19.157], [6.009, 4.211, 17.159], [3.995, 0.004, 21.17], [3.995, 1.41, 23.184], [5.993, 2.827, 23.184], [6.009, 4.211, 21.154], [3.995, 5.575, 17.229], [3.995, 7.052, 19.157], [5.994, 8.475, 19.157], [6.009, 9.908, 17.158], [3.995, 5.575, 21.084], [3.995, 7.057, 23.184], [6.077, 8.555, 23.184], [6.009, 9.908, 21.155], [0.0, 0.027, 25.214], [0.0, 1.409, 27.212], [1.981, 2.804, 27.212], [1.981, 4.211, 25.214], [0.0, 0.027, 29.21], [0.0, 1.411, 31.24], [1.998, 2.827, 31.24], [1.981, 4.211, 29.21], [0.0, 5.656, 25.199], [0.0, 7.059, 27.212], [1.996, 8.475, 27.212], [1.982, 9.908, 25.214], [0.0, 5.656, 29.225], [0.0, 7.069, 31.24], [1.914, 8.555, 31.24], [1.982, 9.908, 29.21], [3.995, 0.004, 25.198], [3.995, 1.409, 27.212], [6.01, 2.804, 27.212], [6.009, 4.211, 25.214], [3.995, 0.004, 29.226], [3.995, 1.41, 31.24], [5.993, 2.827, 31.24], [6.009, 4.211, 29.21], [3.995, 5.575, 25.285], [3.995, 7.052, 27.212], [5.994, 8.475, 27.212], [6.009, 9.908, 25.214], [3.995, 5.575, 29.139], [3.995, 7.057, 31.24], [6.077, 8.555, 31.24], [6.009, 9.908, 29.21]]}, "superlattice_after_relaxing": {"cell_A": [[7.99, 0.0, 0.0], [0.0, 11.3, 0.0], [0.0, 0.0, 32.247]], "symbols": ["Ga", "P", "Ga", "P", "Ga", "P", "Ga", "P", "Ga", "P", "Ga", "P", "Ga", "P", "Ga", "Sb", "Ga", "P", "Ga", "P", "Ga", "P", "Ga", "Sb", "Ga", "Sb", "Ga", "Sb", "Ga", "Sb", "Ga", "Sb", "Ga", "P", "Ga", "P", "Ga", "P", "Ga", "P", "Ga", "P", "Ga", "P", "Ga", "P", "Ga", "Sb", "Ga", "P", "Ga", "P", "Ga", "P", "Ga", "Sb", "Ga", "Sb", "Ga", "Sb", "Ga", "Sb", "Ga", "Sb", "Ge", "Ge", "Ge", "Ge", "Ge", "Ge", "Ge", "Ge", "Ge", "Ge", "Ge", "Ge", "Ge", "Ge", "Ge", "Ge", "Ge", "Ge", "Ge", "Ge", "Ge", "Ge", "Ge", "Ge", "Ge", "Ge", "Ge", "Ge", "Ge", "Sn", "Ge", "Ge", "Ge", "Ge", "Ge", "Ge", "Ge", "Ge", "Ge", "Ge", "Ge", "Ge", "Ge", "Ge", "Ge", "Ge", "Ge", "Ge", "Ge", "Ge", "Ge", "Ge", "Ge", "Ge", "Ge", "Ge", "Ge", "Ge", "Ge", "Ge", "Ge", "Sn", "Ge", "Ge"], "positions_A": [[0.123, 0.108, 1.052], [0.033, 1.423, 3.017], [1.969, 2.789, 3.023], [1.961, 4.12, 1.019], [0.003, 0.233, 5.064], [0.029, 1.412, 7.121], [1.968, 2.777, 7.077], [1.925, 4.074, 5.055], [0.008, 5.553, 1.031], [0.082, 6.888, 3.03], [1.867, 8.427, 2.836], [1.936, 9.91, 1.001], [0.151, 5.642, 5.078], [0.074, 6.915, 7.117], [1.871, 8.454, 7.197], [1.952, 9.878, 5.011], [3.833, 0.041, 1.094], [3.944, 1.42, 3.041], [6.0, 2.655, 2.854], [6.034, 4.108, 0.981], [3.984, 0.163, 5.074], [3.949, 1.408, 7.122], [6.003, 2.663, 7.187], [6.018, 4.112, 5.02], [3.999, 5.331, 0.941], [3.951, 6.897, 2.976], [6.158, 8.23, 3.007], [6.013, 9.898, 1.039], [3.802, 5.426, 5.059], [3.962, 6.928, 7.12], [6.16, 8.283, 7.049], [6.036, 9.876, 5.014], [0.117, 0.07, 9.084], [0.036, 1.422, 11.038], [1.97, 2.79, 11.059], [1.964, 4.093, 9.066], [0.003, 0.238, 13.096], [0.014, 1.424, 15.169], [1.989, 2.793, 15.139], [1.922, 4.059, 13.096], [0.02, 5.507, 9.076], [0.077, 6.904, 11.043], [1.869, 8.447, 10.91], [1.935, 9.897, 9.056], [0.137, 5.633, 13.094], [0.042, 6.967, 15.116], [1.855, 8.457, 15.258], [1.946, 9.88, 13.078], [3.839, 0.011, 9.078], [3.948, 1.414, 11.029], [6.006, 2.657, 10.918], [6.041, 4.089, 9.057], [3.992, 0.141, 13.064], [3.979, 1.405, 15.106], [5.994, 2.693, 15.276], [6.027, 4.085, 13.083], [4.002, 5.286, 9.093], [3.955, 6.913, 11.083], [6.159, 8.265, 11.117], [6.016, 9.856, 9.088], [3.816, 5.395, 13.149], [3.982, 6.999, 15.151], [6.163, 8.401, 15.253], [6.047, 9.88, 13.131], [0.006, 0.069, 17.129], [-0.002, 1.484, 19.127], [1.98, 2.875, 19.143], [1.994, 4.233, 17.12], [0.004, 0.102, 21.137], [0.004, 1.496, 23.169], [1.998, 2.914, 23.185], [1.985, 4.284, 21.143], [0.01, 5.672, 17.121], [-0.001, 7.155, 19.111], [2.0, 8.571, 19.182], [1.974, 9.94, 17.152], [0.004, 5.736, 21.135], [0.005, 7.142, 23.169], [1.916, 8.635, 23.21], [1.984, 9.985, 21.182], [3.991, 0.034, 17.067], [4.004, 1.481, 19.098], [6.017, 2.89, 19.19], [6.01, 4.228, 17.166], [3.998, 0.084, 21.14], [3.996, 1.495, 23.167], [5.997, 2.911, 23.207], [6.01, 4.291, 21.181], [4.0, 5.589, 17.298], [4.003, 7.148, 19.158], [5.996, 8.585, 19.173], [6.02, 9.925, 17.125], [3.996, 5.657, 21.074], [3.994, 7.13, 23.176], [6.079, 8.627, 23.186], [6.013, 9.988, 21.173], [0.001, 0.114, 25.205], [-0.003, 1.477, 27.22], [1.98, 2.869, 27.233], [1.981, 4.282, 25.229], [0.002, 0.098, 29.226], [0.02, 1.457, 31.27], [1.985, 2.89, 31.227], [1.989, 4.309, 29.21], [0.003, 5.735, 25.198], [-0.003, 7.144, 27.214], [1.997, 8.557, 27.233], [1.981, 9.994, 25.235], [0.013, 5.746, 29.236], [0.019, 7.068, 31.312], [1.917, 8.606, 31.273], [1.986, 9.983, 29.245], [3.997, 0.089, 25.193], [4.0, 1.482, 27.227], [6.012, 2.886, 27.25], [6.012, 4.286, 25.242], [3.993, 0.093, 29.265], [3.967, 1.453, 31.326], [6.0, 2.848, 31.236], [6.001, 4.312, 29.242], [3.995, 5.647, 25.272], [3.998, 7.141, 27.178], [5.994, 8.566, 27.183], [6.013, 9.994, 25.196], [3.985, 5.684, 29.101], [3.974, 7.037, 31.275], [6.074, 8.502, 31.107], [6.004, 9.982, 29.184]]}, "run_times": ["r²SCAN+rVV10 relaxation of a strained layer in VASP, 2 runs (32 atoms): 2,027 to 2,296 s each on 16 vCPUs (AMD EPYC, Intel Xeon).", "r²SCAN and HSE06 levels of a strained layer in VASP, 2 runs (32 atoms): 3,111 to 4,243 s each on 16 vCPUs (AMD EPYC).", "r²SCAN levels of a strained layer, without and with spin–orbit coupling, in VASP, 2 runs (32 atoms): 835 to 1,280 s each on 16 vCPUs (AMD EPYC, Intel Xeon).", "r²SCAN relaxation of the superlattice in VASP (128 atoms): 1,770 s on 60 vCPUs (Intel Xeon)."]}